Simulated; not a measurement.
{"formula": "KTl2UBr6", "space_group": "R3", "property": "effective masses", "method": {"name": "r²SCAN+U without spin–orbit coupling or phonons, as the bare bands' conductivity masses, averaged over each edge's carriers at 300 K", "program": "The DFT code and BoltzTraP2 26.3.1"}, "notes": ["A carrier's mass is the harmonic mean over directions.", "The distance to the next band is the least at one k-point, among the states within 0.1 eV of the edge.", "A density-of-states mass is that of one band with both spins which would hold as many carriers.", "The moments are held in their order, which a real crystal may have lost at 300 K. Another order, even of nearly the same energy, can halve or double a heavy mass.", "Values are capped at 50 mₑ. A heavier mass is only rough, and the interpolation's noise can make it far too light.", "These masses can depend strongly on the U, and with the same U two codes differed by a quarter in one of our tests. Real carriers in such a crystal may hop as small polarons, which are left out.", "In reality an actinide's 5f bands are much changed by spin–orbit coupling and by correlation, which are left out, so the figures for any edge that is made of them are only a rough guide.", "Coordinates of k are in the reciprocal axes of the conventional cell.", "The remaining notes are on the crystal's structure and ground state.", "The ground state's moments on uranium are the spins alone, without the orbital moments that spin–orbit coupling brings. The real moments on uranium, and their order, may be quite different, or they may vanish.", "In our tests on UO₂, CeO₂ and CeF₃, the gap in r²SCAN+U was about 1 to 3 eV too narrow (against the measured gaps in Chen and Kaltsoyannis, J. Phys. Chem. C 126, 11426, 2022; Lukens et al., Chemical Science, 2023; and Itoh et al., Journal of Luminescence, 2009).", "With spin–orbit coupling a gap in r²SCAN+U is usually too narrow, so it needn't be nearer the real one than the gap without.", "r²SCAN+U can choose the wrong magnetic order, or give one to a crystal that really has none."], "caution": "Some of these results are doubtful; see the notes after them.", "structure": {"cell": {"a": 8.217, "c": 20.606}, "sites": [["K", "3a", 0, 0, 0], ["Tl", "3a", 0, 0, 0.2087], ["Tl", "3a", 0, 0, 0.7178], ["U", "3a", 0, 0, 0.508], ["Br", "9b", 0.0192, 0.7329, 0.5981], ["Br", "9b", 0.0613, 0.3385, 0.101]], "relaxed_in": "r²SCAN+U (U = 1 eV on uranium)", "starting_structure": "a calculated one from the Alexandria database"}, "values": {"electron_mass_mₑ": 2.6, "electron_masses_by_direction_mₑ": {"in the ab plane": 3.1, "along c": 1.9}, "electron_density_of_states_mass_mₑ": 3.9, "effective_density_of_conduction_states_at_300_K_per_cm3": 1.9e+20, "conduction_bottom_at": "zone-boundary point k = (0.5, 0, 0.5)", "distance_to_the_next_conduction_band_of_its_spin_eV": 0.05, "distance_to_the_conduction_bottom_of_the_other_spin_eV": 0.12, "hole_mass_mₑ": "over 50", "hole_masses_by_direction_mₑ": {"in the ab plane": "over 50", "along c": "over 50"}, "hole_density_of_states_mass_mₑ": 19, "effective_density_of_valence_states_at_300_K_per_cm3": 2e+21, "valence_top_at": "Γ", "distance_to_the_next_valence_band_of_its_spin_eV": 0.0, "distance_to_the_valence_top_of_the_other_spin_eV": 1.96}, "ground_state": {"method": "r²SCAN+U", "program": "dft", "energy_above_hull_meV_per_atom": 35, "magnetic_order": "ferromagnetic", "kind_of_order_is_decided_in_this_method": false}, "notes_on_the_results": {"notes": ["Holes, whose edge lies at Γ: 140 mₑ in the ab plane and 270 along c, with a harmonic mean of 170. Their density-of-states mass, that of one band with both spins which would hold as many carriers as all their valleys do, is 18.7 mₑ. At the edge's own wavevector, the next band of its spin lies 0.03 eV lower. Among the states within 0.1 eV of the edge, that vertical distance falls to zero. The other spin's edge lies about 1.96 eV lower.", "The remaining notes are on the crystal's structure and ground state.", "The magnetic order is undecided, since the lowest states are too close to rank with confidence. The spins lie 8.2 Å or more apart and hardly couple, so they would be paramagnetic at all but the lowest temperatures.", "The gap depends on the order: in r²SCAN+U and on the same k-points, another state, with opposed spins and no net moment, has a gap that is 0.08 eV wider."], "on_the_method": {"known_error": "We have no test on magnets or on bands as narrow as its holes', whose masses depend strongly on the functional and the U, and whose real carriers often hop as small polarons."}}, "run_times": {"this_property": ["r²SCAN+U single point with band energies, 5 runs (10 atoms, 128 k-points, spin-polarised): from 42 s (bands at 23 k-points) to 3.2 min (bands at 266 k-points) on 16 vCPUs (Intel Xeon), summing to 12 min.", "BoltzTraP2, band interpolation and Boltzmann transport (10 atoms, 13 bands, 438 irreducible k-points): 6 s on 4 vCPUs (Intel Xeon).", "Together these used 3.2 vCPU-hours."]}}